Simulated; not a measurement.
{"formula": "Ca3Au8In", "space_group": "R3m", "property": "Bader charges", "method": {"name": "r²SCAN, with Bader's analysis of the density", "program": "our DFT code", "known_error": "In our tests on over 100 crystals, our DFT code's and VASP's mean charges of an element differed by 0.01 e in the median, and by about 0.3 e at most, in perchlorates, where our DFT code's match a calculation with all the electrons."}, "notes": ["Sites are numbered by element in the order of the structure's list, and are given only where an element's atoms differ by 0.05 e or more.", "A Bader charge is not an oxidation state: in a salt it's usually smaller, and in an alloy it also counts how the atoms share the space.", "Our own script averages the atoms' charges, and gives any maximum of the density on a bond between two like atoms of a non-metal or metalloid to those atoms.", "Electrons between the atoms, as in an electride, count as an atom's unless the density has a maximum there.", "The values leave out spin–orbit coupling."], "structure": {"cell": {"a": 5.6, "c": 27.66}, "sites": [["Ca", "3a", 0, 0, 0], ["Ca", "3a", 0, 0, 0.1293], ["Ca", "3a", 0, 0, 0.5144], ["Au", "3a", 0, 0, 0.3184], ["Au", "3a", 0, 0, 0.8186], ["Au", "9b", 0.1655, 0.8345, 0.4032], ["Au", "9b", 0.168, 0.832, 0.9007], ["In", "3a", 0, 0, 0.6369]], "relaxed_in": "r²SCAN", "starting_structure": "a calculated one from the Alexandria database"}, "values": {"mean_charges_e": {"Ca": 1.44, "Au": -0.57, "In": 0.25}, "charges_of_unlike_sites_e": {"Au1": -0.52, "Au2": -0.61, "Au3": -0.59, "Au4": -0.55}, "mean_basin_volumes_Å3": {"Ca": 13.9, "Au": 23.1, "In": 23.5}}, "ground_state": {"method": "r²SCAN", "program": "our DFT code", "energy_above_hull_meV_per_atom": 93, "magnetic_order": "none"}, "run_times": {"this_property": ["Our DFT code, r²SCAN single point with Bader charges (12 atoms, 392 k-points): 2.2 min on 4 vCPUs (Intel Xeon)."]}}